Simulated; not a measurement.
{"formula": "LaScSb", "space_group": "I4/mmm", "property": "dilute substitutional solute", "of": {"solute": "Rh"}, "method": {"name": "r²SCAN+rVV10 supercell, relaxed in a fixed cell and corrected for its strain", "program": "dft", "known_error": "In pure non-magnetic metals, plain r²SCAN missed 22 measured heats of solution by 0.13 eV on average and up to 0.5, 32 changes of volume by 0.6 Å³ and up to 3.8, with transition metals' the worst, and 18 bindings with a vacancy by 0.07 eV and up to 0.2, and all three heats at saturation were 0.3 to 0.7 eV too high; no compound was checked; no magnet was checked in this functional."}, "notes": ["One atom of Rh took the place of one of Sb or Sc or La in a ferromagnetic supercell of 54 atoms that repeats every 12.8 Å, and the atoms were relaxed in the fixed cell. Each of three unlike sites was calculated.", "The values leave out spin–orbit coupling.", "The remaining notes are on the crystal's structure and ground state.", "r²SCAN+rVV10 can give a metal moments that are too large, or that the real one lacks, and can choose the wrong order."], "caution": "Some of these results are doubtful; see the notes after them.", "values": {"replaces": "Sb", "heat_of_solution_from_its_element_eV": -1.24, "chemical_potential_of_the_replaced_atom_for_that_heat_from_its_element_eV": -3.01, "heat_of_solution_at_saturation_eV": 0.94, "change_of_volume_Å3_per_solute_atom": -9.9}, "structure": {"cell": {"a": 4.483, "c": 17.101}, "sites": [["La", "4e", 0, 0, 0.1767], ["Sc", "4c", 0, 0.5, 0], ["Sb", "4e", 0, 0, 0.3778]], "relaxed_in": "r²SCAN+rVV10", "starting_structure": "a calculated one from the Materials Project"}, "ground_state": {"method": "r²SCAN+rVV10", "program": "dft", "energy_above_hull_meV_per_atom": 0, "magnetic_order": "ferromagnetic"}, "notes_on_the_results": {"notes": ["Its heat of solution on Sb is −1.24 eV, counted from fcc Rh (space group Fm-3m), so dissolving it gives off heat. That is for the growth of the host that favours the solute most, with a chemical potential, counted from the element at 0 K, of −3.01 eV for Sb, in equilibrium with elemental Sc and solid La₂Sb from the Materials Project. The heat would be 0.02 eV on Sc and 1.04 eV on La, in the growth that favours each. So those differences needn't be site preferences. The Rh prefers the site of Sb to that of Sc by 1.36 eV where the host is grown poorest in Sb, the site of Sb to that of Sc by 1.04 eV where it is poorest in Sc, and the site of Sb to that of Sc by 0.80 eV where it is poorest in La. At saturation the heat on Sb is 0.94 eV, with chemical potentials, counted from the elements at 0 K, of −2.09 eV for Rh and −2.91 eV for Sb, in equilibrium with solid ScRh from the Materials Project, solid La₂Sb from the Materials Project and solid Sc₁₁Rh₄ (structure by analogy). That heat depends on how stable solid Sc₁₁Rh₄ really is, for which only a predicted structure was used. The higher the heat at saturation, the less dissolves.", "With the Rh on Sb, relaxing moves the nearest atoms: 4 Sc by 0.12 Å inwards; 5 La by 0.13 Å inwards on average. The Rh ends 0.40 Å off the site, and as nearest neighbours has 4 Sc at 2.69 Å and 5 La at 3.29 to 3.76 Å. By the cell's stress and the host's bulk modulus, each atom of Rh would shrink the crystal by 9.9 Å³, or 35% of a mean atom's volume. The Rh has next to no moment. It changes the crystal's net moment by −3.52 μB.", "On Sc the Rh would change the volume by −8.2 Å³, ends 0.74 Å off the site, and has 4 Sc at 2.74 Å, 2 Sb at 2.83 Å and 2 La at 3.13 Å. On La it would change the volume by −0.7 Å³, ends 1.97 Å off the site, and has 4 Sc at 2.54 Å.", "No site between the atoms was calculated. Each cell was relaxed again after the Rh had been pushed 0.3 Å off its place, so that no symmetry could hold it. That lowered the cell's energy by 0.20 eV for the lone Rh on Sc, and the results above are for that form. A lower form may still have been missed. Zero-point motion and the entropy of vibrations are left out.", "The remaining notes are on the crystal's structure and ground state.", "Learned potentials relaxed some other structures of this formula and put them higher, and DFT didn't calculate them, so one may still be lower.", "Spin–orbit coupling takes the ground state's density of states at the Fermi level from 0.70 to 1.00 per eV per atom. So large a change may come from a sharp peak, and is then unreliable."]}, "run_times": {"this_property": ["Choice of a supercell: 3 s on 16 vCPUs (AMD EPYC).", "r²SCAN+rVV10 single point, 15 runs (spin-polarised): from 13 s (6 atoms, 1,125 k-points) to 18 min (54 atoms, 5×5×5 k-mesh) on 16 vCPUs (AMD EPYC), summing to 59 min.", "r²SCAN+rVV10 relaxation in a fixed cell, 10 runs (54 atoms, 16 k-points, spin-polarised): from 86 s (4 steps) to 12 min (12 steps) on 16 vCPUs (AMD EPYC), summing to 47 min.", "Together these used 28 vCPU-hours.", "Its runs, timed or not, include those on the perfect crystal, but not any shared ones behind its elements' energies and its competing phases."]}}